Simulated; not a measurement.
{"formula": "Ba2IClF2", "space_group": "P4mm", "property": "refractive index and optical absorption", "method": {"name": "r²SCAN with spin–orbit coupling, by independent particles, with the shift that would give HSE06's gap without the coupling, and without excitons, local fields or phonons", "program": "dft", "known_error": "In our tests it missed 15 measured gaps of compounds of Tl, Pb or Bi by 0.4 eV on average, mostly too low, and eight refractive indices were 4% too high."}, "notes": ["Each transition is smeared by 0.1 eV, which limits how well an onset is placed.", "The onsets rest on HSE06's gap, which is too narrow in such halides, and leave out excitons, which lower a real edge and so take back part of that error. In our tests on five, that gap lay from 1.5 eV under the measured edge of absorption to 0.3 above it.", "The remaining notes are on the crystal's structure and ground state.", "The gap of a halide in r²SCAN+rVV10 is typically 25 to 35% too narrow, by our tests.", "With spin–orbit coupling a gap in r²SCAN+rVV10 is usually too narrow, so it needn't be nearer the real one than the gap without."], "values": {"refractive_index_at_long_wavelengths": 1.79, "electronic_permittivity": 3.19, "refractive_index_at_589_nm": 1.82, "refractive_index_at_589_nm_by_polarisation": {"across c": 1.82, "along c": 1.8}, "birefringence_at_long_wavelengths": 0.021, "birefringence_at_589_nm": 0.023, "abbe_number": 38, "onset_of_direct_absorption_at_1_per_μm_eV": 5.5, "onset_above_band_gap_eV": 0.21, "onset_of_direct_absorption_at_10_per_μm_eV": 6.4, "direct_absorption_at_589_nm_per_μm": 0, "efficiency_of_an_ideal_solar_cell_0.5_μm_thick_by_direct_absorption_percent": 0.0}, "structure": {"cell": {"a": 4.455, "c": 8.033}, "sites": [["Ba", "1a", 0, 0, 0], ["Ba", "1b", 0.5, 0.5, 0.3557], ["I", "1a", 0, 0, 0.5596], ["Cl", "1b", 0.5, 0.5, 0.8852], ["F", "2c", 0.5, 0, 0.188]], "relaxed_in": "r²SCAN+rVV10", "starting_structure": "a calculated one, made by putting other elements into a structure from the Materials Project or the Crystallography Open Database and relaxing it with the learned potential PET-OMat"}, "ground_state": {"method": "r²SCAN+rVV10", "program": "dft", "energy_above_hull_meV_per_atom": 25, "magnetic_order": "none"}, "notes_on_the_results": {"notes": ["Every transition is moved up by 0.60 eV, which without the coupling would make the least direct gap 5.61 eV, as in HSE06. The coupling narrows r²SCAN's least direct gap by 0.31 eV, to 4.70 eV, which the shift makes 5.30 eV. It narrows r²SCAN's band gap by 0.31 eV, and the same change turns the 5.61 eV in HSE06 into 5.30 eV.", "Some polarisation reaches 1 per μm at 5.41 eV, and at 6.33 eV all of them do, a spread of 0.91 eV. By axis, it is first reached at 5.41 eV across c and 6.33 eV along c.", "Up to 12 eV, the mean ε₂, smoothed by 0.1 eV, has peaks of 5.2 at 7.9 eV and 3.6 at 10.4 eV.", "Without the coupling, by the same functional and shift, absorption would reach 1 per μm at 5.70 eV, which is 0.09 eV above its band gap of 5.61 eV; the spread between polarisations would be 1.02 eV; the index at 589 nm would be 1.81; the Abbe number would be 38.7; a film's efficiency would be 0.0%."]}, "run_times": {"this_property": ["r²SCAN single point, 2 runs (6 atoms): 6 s (75 k-points) and 11 s (294 k-points) on 4 vCPUs (Intel Xeon).", "r²SCAN single point with band energies, 4 runs (6 atoms, 75 k-points): from 6 s (bands at 6 k-points) to 18 s (bands at 79 k-points) on 4 vCPUs (Intel Xeon), summing to 39 s.", "HSE06 single point with band energies (6 atoms, 75 k-points, bands at 3 k-points): 12 s on 16 vCPUs (Intel Xeon).", "r²SCAN+SOC single point with band energies (6 atoms, 75 k-points, with a search for the band edges over many further k-points): 6 s on 16 vCPUs (Intel Xeon).", "r²SCAN+SOC single point with independent-particle optics (6 atoms, 128 k-points, 16,000-point k-mesh for the optics, 138 bands): 8.2 min on 16 vCPUs (Intel Xeon).", "r²SCAN single point with independent-particle optics (6 atoms, 128 k-points, 16,000-point k-mesh for the optics, 69 bands): 2.1 min on 16 vCPUs (Intel Xeon).", "r²SCAN single point with independent-particle optics (6 atoms, 100 k-points, 50-point k-mesh for the optics, 69 bands, k·p interpolation between the k-points): 28 s on 4 vCPUs (Intel Xeon).", "Together these used 2.9 vCPU-hours."]}}